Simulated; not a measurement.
{"formula": "Tm2ZnS4", "space_group": "Pnma", "property": "the gap in a hybrid made for molecules, with unscreened exchange at long range", "method": {"name": "a long-range corrected hybrid, starting from the crystal as relaxed in r²SCAN", "program": "dft", "settings": {"hybrid": "CAM-B3LYP"}, "run_in": "CAM-B3LYP", "as_run": ["The DFT code calculated the crystal as relaxed in r²SCAN, with no atom moved, in CAM-B3LYP, which has 19% exact exchange at short range and 65% at long range, with parameters fitted to molecules."], "in_general": "CAM-B3LYP (Yanai et al., 2004) and LC-ωPBE (Vydrov and Scuseria, 2006) lack a crystal's screening. Spin–orbit coupling and zero-point motion are left out. Allowing for those, in our tests CAM-B3LYP's gaps were 1 to 3 eV too wide in semiconductors and main-group oxides, and LC-ωPBE's 4 to 5, reaching 5 and 7 with partly filled d shells. CAM-B3LYP was within about 1 eV in alkali halides and alkaline-earth fluorides. The DFT code gives the levels and the moments. Our own scripts find the band edges, taking levels between the k-mesh's points from a like hybrid of shorter range.", "caveats": ["The 4f electrons of Tm are held in the core, so these bands lack their levels, some of which may really lie inside a gap.", "Our PAW files hold the 4f electrons of Tm in the core, as those of a trivalent ion, so its 4f moments and levels are left out unless a method treats that shell by name."]}, "notes": ["The DFT code calculated the crystal as relaxed in r²SCAN, with no atom moved, in CAM-B3LYP, which has 19% exact exchange at short range and 65% at long range, with parameters fitted to molecules.", "The 4f electrons of Tm are held in the core, so these bands lack their levels, some of which may really lie inside a gap."], "values": {"band_gap_by_CAM-B3LYP_in_eV": 6.17}, "structure": {"cell": {"a": 13.311, "b": 7.748, "c": 6.253}, "sites": [["Tm", "4a", 0, 0, 0], ["Tm", "4c", 0.2345, 0.25, 0.4962], ["Zn", "4c", 0.4084, 0.25, 0.912], ["S", "4c", 0.0707, 0.25, 0.7442], ["S", "4c", 0.4099, 0.25, 0.2761], ["S", "8d", 0.1681, 0.5121, 0.2436]], "relaxed_in": "r²SCAN", "starting_structure": "a measured one from the Crystallography Open Database"}, "notes_on_the_results": {"notes": ["Band gap (CAM-B3LYP): 6.17 eV, direct, at Γ. r²SCAN's own gap is 2.78 eV, and direct."]}, "run_times": {"this_calculation": ["CAM-B3LYP single point (28 atoms, 18 k-points): 2.1 min on 32 vCPUs (Intel Xeon).", "The DFT code, double-range-separated hybrid single point with band energies (28 atoms, 18 k-points, bands at 5 k-points): 5.6 min on 32 vCPUs (Intel Xeon).", "Together these used 4.1 vCPU-hours."]}}